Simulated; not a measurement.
{"formula": "MgZr2Ir5B2", "space_group": "P4/mbm", "property": "Bader charges", "method": {"name": "r²SCAN, with Bader's analysis of the density", "program": "our DFT code", "known_error": "In our tests on over 100 crystals, our DFT code's and VASP's mean charges of an element differed by 0.01 e in the median, and by about 0.3 e at most, in perchlorates, where our DFT code's match a calculation with all the electrons."}, "notes": ["Sites are numbered by element in the order of the structure's list, and are given only where an element's atoms differ by 0.05 e or more.", "A Bader charge is not an oxidation state: in a salt it's usually smaller, and in an alloy it also counts how the atoms share the space.", "Our own script averages the atoms' charges, and gives any maximum of the density on a bond between two like atoms of a non-metal or metalloid to those atoms.", "Electrons between the atoms, as in an electride, count as an atom's unless the density has a maximum there.", "The values leave out spin–orbit coupling."], "values": {"mean_charges_e": {"Mg": 1.61, "Zr": 1.84, "Ir": -1.09, "B": 0.06}, "charges_of_unlike_sites_e": {"Ir1": -0.77, "Ir2": -1.16}, "mean_basin_volumes_Å3": {"Mg": 4.8, "Zr": 12.0, "Ir": 19.4, "B": 6.6}}, "structure": {"cell": {"a": 9.427, "c": 3.128}, "sites": [["Mg", "2a", 0, 0, 0], ["Zr", "4g", 0.1772, 0.6772, 0], ["Ir", "2c", 0, 0.5, 0.5], ["Ir", "8j", 0.0701, 0.2208, 0.5], ["B", "4g", 0.3774, 0.8774, 0]], "relaxed_in": "r²SCAN", "starting_structure": "a calculated one from the Alexandria database"}, "ground_state": {"method": "r²SCAN", "program": "our DFT code", "energy_above_hull_meV_per_atom": 34, "magnetic_order": "none"}, "run_times": {"this_property": ["Our DFT code, r²SCAN single point with Bader charges (20 atoms, 324 k-points): 28 s on 16 vCPUs (Intel Xeon)."]}}